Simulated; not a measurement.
{"formula": "CsCaTmBr6", "space_group": "P312", "property": "orbital make-up of the electronic states", "method": {"name": "r²SCAN+rVV10, with Löwdin's projections of the states", "program": "our DFT code", "known_error": "In our tests on 61 crystals, our DFT code and VASP agreed within 0.05 eV on a centre and 1 point on a share nine times in ten, but another choice of orbitals often changes a share by 10 to 60% of itself, and typically moves a centre by 0.1 eV, or by 0.3 for an early metal's d and 0.7 for a metal's p."}, "notes": ["Our DFT code projects the states on free atoms' orbitals, made orthogonal by Löwdin's method, and our own script averages over energy, so counts and shares are approximate.", "A shell's centre is the mean energy of the middle 80% of its filled states, over all its element's atoms, and its marks are the means around their 10% and 90% points. Its count includes its share of the bonds, so a formally empty shell has one too.", "Energies are from the valence-band top, and states are counted down to −17 eV. A shell may have gaps between its marks, so its centre is a mean and needn't be a level. Weight in a distant band can pull a mark far out, and the centre too.", "The shares of the highest filled and the lowest empty state are means over any states that are degenerate with them. Those within 0.3 eV can differ, since a flatter band nearby can outweigh that state.", "The rest of the states lies in shells that aren't named, such as most elements' outer s, or in no orbital, as between the atoms. Most metals' empty p shells aren't projected on, so their neighbours' counts and shares take in part of that weight.", "The empty d shell of Ca is projected on for the shares, and not for the counts.", "The empty d shell of Cs isn't projected on, so the other atoms' shares take in part of that weight.", "The d shells of Ca and Tm are wide enough to take in part of the neighbours' states, so their weight in the filled states can be too high.", "These states are calculated without spin–orbit coupling, which would split Br 4p and Cs 5p.", "The remaining notes are on the crystal's structure and ground state.", "Tm is calculated as trivalent, with its 4f electrons held in the core, so their moment and levels are left out. Its PAW file is pslibrary's, regenerated with an added f projector that was set by agreement with VASP.", "Tm's empty 4f level may really lie below the conduction band, and narrow the gap.", "The gap in r²SCAN+rVV10 is usually too narrow, unless a real 4f level lies inside it."], "structure": {"cell": {"a": 7.32, "c": 7.775}, "sites": [["Cs", "1a", 0, 0, 0], ["Ca", "1d", "1/3", "2/3", 0.5], ["Tm", "1f", "2/3", "1/3", 0.5], ["Br", "6l", 0.3812, 0.0128, 0.7083]], "relaxed_in": "r²SCAN+rVV10", "starting_structure": "a calculated one from the Alexandria database"}, "values": {"filled_shells": {"Cs 5p": {"electrons_per_atom": 6.0, "centre_eV": -6.14, "lower_mark_eV": -6.2, "upper_mark_eV": -6.1}, "Tm 5d": {"electrons_per_atom": 1.7, "centre_eV": null, "lower_mark_eV": null, "upper_mark_eV": -0.9}, "Br 4p": {"electrons_per_atom": 5.6, "centre_eV": -0.89, "lower_mark_eV": -1.8, "upper_mark_eV": -0.1}}, "shares_within_0.3_eV_of_the_valence_band_top_percent": {"Br 4p": 97, "Ca 3d": 1, "the rest": 1}, "shares_within_0.3_eV_of_the_conduction_band_bottom_percent": {"Tm 5d": 71, "Br 4p": 10, "Ca 3d": 8, "the rest": 10}, "shares_of_the_highest_filled_state_percent": {"Br 4p": 98, "Ca 3d": 1, "the rest": 1}, "shares_of_the_lowest_empty_state_percent": {"Tm 5d": 70, "Ca 3d": 10, "Br 4p": 9, "the rest": 10}}, "ground_state": {"method": "r²SCAN+rVV10", "program": "our DFT code", "energy_above_hull_meV_per_atom": 31, "magnetic_order_without_4f_moments": "none"}, "notes_on_the_results": {"notes": ["Part of Tm 5d lies far down, among the s bands, which pull its lower mark down to −13.0 eV, and can pull its centre too, which comes out at −2.71 eV, so neither is given as a value.", "The highest energy at which Cs 5p holds most of the states is −6.06 eV, and the next band begins 3.60 eV above that."]}, "run_times": {"this_property": ["Our DFT code, r²SCAN+rVV10 single point with density of states, 2 runs (9 atoms, 4×4×4 k-mesh, 567-point k-mesh for the density of states): 24 to 31 s each on 16 vCPUs (Intel Xeon).", "Of these, the runs added for the analysis of the shells (methods run: r²SCAN+rVV10) used 6.4 vCPU-minutes.", "Of these, the runs added for the analysis of the band edges (methods run: r²SCAN+rVV10) used 8.3 vCPU-minutes.", "A calculation may also rest on runs that weren't added for it."]}}